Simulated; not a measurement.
{"formula": "Ni5PdP2", "space_group": "Immm", "property": "optical response and colour of a metal", "method": {"name": "r²SCAN", "program": "dft", "known_error": "In our tests on 21 metals, its reflectance near 633 nm missed the measured one by 4 percentage points in the median, but by 19 to 28 in copper, TiN and AuAl₂, and in an earlier test by 38 in VN."}, "notes": ["The spectrum is that of independent particles, without local fields or spin–orbit coupling. The free electrons' damping isn't calculated, but taken as 0.1 eV. The transitions between bands are smeared by 0.1 eV, and their lifetimes, which would smooth peaks and dips, are left out.", "A reflectance is a flat surface's at normal incidence, and the colour is that of its mirror reflection in daylight. They and ε are means over polarisations. The film is free-standing and has that mean ε, and the sunlight is AM1.5G. The sphere is far smaller than the wavelength, and a value for a range is a mean over photon energy.", "The lowest plasmon is taken as the first energy at which ε₁ rises through zero with an ε₂ under 2, or under 5 if that zero is sharp. The strongest peak of energy loss can lie far higher. Over 8 eV ε₁ often grazes zero, so the plasmon can be many eV wide, and another zero could have counted. Its energy hasn't been tested against measurement."], "values": {"unscreened_plasma_energy_of_free_electrons_eV": 3.18, "least_unscreened_plasma_energy_over_polarisations_eV": 2.78, "polarisation_of_plasmon_and_onset": "along c", "lowest_plasmon_eV": 19.31, "interband_onset_eV": null, "reflectance_percent": {"450 nm": 49, "550 nm": 50, "633 nm": 52, "650 nm": 53}, "permittivity_at_633_nm": {"ε1": -0.24, "ε2": 18}, "interband_ε2": {"0.5 eV": 71, "0.75 eV": 48, "1 eV": 30, "1.25 eV": 26, "1.5 eV": 24, "2 eV": 18, "3 eV": 14, "5 eV": 6.5}, "plasmonic_quality_−ε1/ε2_at_633_nm": 0.01, "colour_CIELAB": {"L*": 76, "a*": 1, "b*": 1, "C*": 1}, "sunlight_absorbed_by_an_opaque_piece_percent": 44, "daylight_through_a_10_nm_film_percent": 26, "width_of_hyperbolic_range_eV": 0.0, "absorption_of_a_small_sphere_in_water_um2_per_um3": {"400 to 700 nm": 16, "700 to 1350 nm": 5.6}, "mean_interband_ε2_from_800_to_2500_nm": 36}, "structure": {"cell": {"a": 3.383, "b": 6.499, "c": 8.473}, "sites": [["Ni", "2a", 0, 0, 0], ["Ni", "8l", 0, 0.306, 0.3503], ["Pd", "2d", 0.5, 0, 0.5], ["P", "4i", 0, 0, 0.258]], "relaxed_in": "r²SCAN", "starting_structure": "a calculated one from the Alexandria database"}, "ground_state": {"method": "r²SCAN", "program": "dft", "energy_above_hull_meV_per_atom": 68, "magnetic_order": "none"}, "notes_on_the_results": {"notes": ["The free electrons' plasma energy is 3.18 eV (2.8 along a, 3.1 along b and 3.6 along c). The plasmon is given for light polarised along c, where the crystal conducts best. That polarisation's ε₁ first rises through zero at 1.42 eV, but with an ε₂ of 23 that is too damped to count as a plasmon. The lowest zero that is sharp, or has little loss, is the plasmon at 19.31 eV.", "For light polarised along c, the ε₂ of the transitions between bands is already over 1 at 0.3 eV, the lowest energy that is looked at, so no onset is given. A clear window, in which it stays under 1 just above the plasmon, is looked for only where the plasmon lies under 5 eV.", "At 633 nm, by axis, ε is −0.87 + 18i along a, −0.12 + 21i along b and 0.26 + 15i along c. Depending on the polarisation, it reflects 53% along a, 55% along b and 49% along c, a contrast of 6 points.", "The absorption of a small sphere of it in water has no strong, clear peak between 0.5 and 5 eV, but rises to 66 μm² per μm³ by 5 eV. The sphere's plasmon needs ε₁ near −3.5 and a small ε₂.", "From 4.43 eV to 5.65 eV, ε₁ is negative for one polarisation and positive for another, and that is the widest of several such stretches. But to count as hyperbolic it has to be larger in size than ε₂ in both, and no such range is 0.05 eV wide. Within that stretch it comes nearest at 4.92 eV, where ε is 1.0 + 7.2i along a, −0.22 + 6.2i along b and −1.3 + 6.0i along c."]}, "run_times": {"this_property": ["r²SCAN single point with independent-particle optics (8 atoms, 640 k-points, 160-point k-mesh for the optics, 121 bands, k·p interpolation between the k-points): 2.1 min on 4 vCPUs (Intel Xeon)."]}}